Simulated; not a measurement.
{"step": "Si2H6* + Cl* → SiH3SiH2* + HCl*", "face": "NiSi₂(111)", "about": "Part of a network of reactions for the thermal atomic layer deposition of NiSi2 on itself. The slab was cut from the crystal at rev-vdW-DF2's lattice (a = 5.437 Å), and is 10.9 Å thick, with its lowest 50% of atoms held and Si outermost. In rev-vdW-DF2 it had the lowest surface energy of 18 endings of 9 low-index faces that aren't polar, each in its smallest cell, at chemical potentials midway between those of the film's equilibria with its two neighbouring solids. In rev-vdW-DF2's tests of this slab with Cl, CO and an adatom, a finer k-mesh than the energies' moved an energy of adsorption by up to 0.02 eV (2.5%), a wider cell (where the site was the same) by 0.009 eV (1.1%), and more held layers by 0.01 eV (1.2%), where the percentages are of those energies' mean size.", "method": "Plane-wave PAW DFT in our DFT code. rev-vdW-DF2 made the structures and vibrations, from starts that learned potentials proposed, and r²SCAN+rVV10, optB88-vdW and RPBE are single points on those structures. optB88-vdW is close kin to rev-vdW-DF2, so their agreement shows little, and RPBE has no dispersion, so it binds large fragments too weakly. A star marks what is adsorbed. Each fragment is alone in its cell on a clean face, where a film that grows is crowded and rough. Energies are electronic, with no zero-point energy unless they say so. The slab is Ni36Si72, with its lowest 54 atoms held, in a cell of 1.15 nm² by 30 Å, with a dipole correction. Its k-mesh is 2×2 shifted for structures and 3×3 shifted for energies, which are extrapolated from a Gaussian smearing of 0.2 eV. Each energy had a search for lower electronic states. rev-vdW-DF2's also tested for a magnet, and the other methods have spin only where it found one. Wavenumbers are with the slab held still, so by the reduced mass the stretch of a bond to one of its atoms is too low, by up to about half where that atom is much the lighter. Reactants and products are each at their lowest found, and apart, from runs that aren't among those timed here. For a metal complex that any cycle doses, a whole silane, H2, O2, O3 and N2O, that is only among the forms in which it lands from the gas. Atoms count as bonded within 1.22 times the sum of their covalent radii plus 0.1 Å, and hollows of different stacking aren't told apart.", "search": "The learned potential PET-MAD began 36 scans and 80 guesses with the bonds half made, and refined the lowest. Another learned potential climbed from 32 copies of the lowest tops. DFT tried 4 of the lowest paths, and a lower one may exist. Moves between sites and conformers are taken to be faster than the step. One calculator jumped between all these structures, which is the likely cause of any warning on its trajectory's energy.", "known_errors": ["Against 15 barriers of small molecules on Ru, Rh, Ir and NiAl, derived from measurements (three are those of functionals that match molecular beams, one of them RPBE), the mean absolute error was 0.41 eV (46% of the mean size) in rev-vdW-DF2, 0.50 (55%) in r²SCAN+rVV10, 0.35 (39%) in optB88-vdW and 0.16 (18%) in RPBE. On average rev-vdW-DF2 put the 7 from the gas 0.56 eV (77%) too low, the 5 splittings on the surface 0.29 eV (31%) too low and the 3 recombinations 0.28 eV (22%) too high. In rev-vdW-DF2, 29 differences between them of over 0.2 eV (0.87 on average) were 58% off, and 86% had the right sign. So rev-vdW-DF2 missed our pass mark (0.2 eV and 25%, with differences under 50% off and 85% right in sign). RPBE met it. Trends between faces are barely tested. No measured case had a halogen, a precursor or a large ligand, or was on Mo or a silicide.", "A random 162 steps were searched again on PET-MAD alone, about three times as hard and from another seed. In rev-vdW-DF2 its top was over 0.1 eV lower (about 14% of a typical barrier) in 24, and that much higher in 11. Only 10 of the lower ones were converged saddles that lead to the products, and those were at most 0.5 eV lower.", "As a test of the program alone, VASP made r²SCAN+rVV10 single points on the same structures for 1099 steps of smaller fragments without spin. Its barriers differed from our DFT code's by a mean 0.004 eV (0.6% of their mean size), and by at most 0.03."], "outcome": "The top is a saddle that was converged on DFT's forces, with a negative curvature along its mode. DFT relaxations from its two sides gave the structures before and after it. Those could stop at 0.05 eV/Å, so either may be a shelf and no true minimum.", "top_above_the_reactants_eV": {"rev-vdW-DF2": 1.39, "r²SCAN+rVV10": 1.47, "optB88-vdW": 1.5, "RPBE": 1.54, "range": "0.15 eV, 10% of their mean size (0.11 eV without RPBE)"}, "reaction_energy_eV": {"rev-vdW-DF2": 0.63, "r²SCAN+rVV10": 0.64, "optB88-vdW": 0.7, "RPBE": 0.56, "range": "0.14 eV, 22% of their mean size (0.07 eV without RPBE)", "signs": "agree"}, "rates": {"about": "By transition-state theory, at kT/h over the highest in free energy of the top and the two sides, with no tunnelling, diffusion or count of equivalent paths. Where two fragments meet, a constant is per site, and is to be multiplied by both coverages. The adsorbate's atoms vibrate harmonically on a rigid slab, with imaginary modes and those under 50 cm⁻¹ raised to that, which understates the entropy of what is loosely bound.", "°C": [200, 300, 400], "forward": {"rev-vdW-DF2_zero_point_change_to_the_top_eV": -0.12, "rev-vdW-DF2_prefactor_over_the_top_at_300_°C_per_s": "1.2e+12", "log10_rate_constant_per_s": {"rev-vdW-DF2": [-1.5, 0.9, 2.6], "r²SCAN+rVV10": [-2.4, 0.2, 2.0], "optB88-vdW": [-2.7, -0.1, 1.8], "RPBE": [-3.1, -0.4, 1.5], "range": [1.6, 1.3, 1.1], "range_without_RPBE": [1.2, 1.0, 0.8]}}, "backward": {"rev-vdW-DF2_zero_point_change_to_the_top_eV": -0.08, "rev-vdW-DF2_prefactor_over_the_top_at_300_°C_per_s": "2.6e+11", "log10_rate_constant_per_s": {"rev-vdW-DF2": [4.2, 5.4, 6.3], "r²SCAN+rVV10": [3.4, 4.8, 5.8], "optB88-vdW": [3.7, 5.1, 6.0], "RPBE": [1.9, 3.5, 4.7], "range": [2.3, 1.9, 1.6], "range_without_RPBE": [0.8, 0.6, 0.5]}}}, "in_rev-vdW-DF2": {"apart": {"Si2H6*": "no bond to the slab", "Cl*": "Cl to 1 Si", "HCl*": "no bond to the slab", "SiH3SiH2*": "Si to 1 Si"}, "along_the_path": {"before": {"eV_against_the_top_on_the_structures_mesh": -1.4, "parting_Si5–H7_Å": 1.5, "forming_H7–Cl9_Å": 3.72, "bonded": "Cl to 1 Si"}, "top": {"eV_against_the_top_on_the_structures_mesh": 0.0, "parting_Si5–H7_Å": 1.88, "forming_H7–Cl9_Å": 1.59, "bonded": "Si to 1 Si; Cl to 1 Si"}, "after": {"eV_against_the_top_on_the_structures_mesh": -0.82, "parting_Si5–H7_Å": 3.99, "forming_H7–Cl9_Å": 1.32, "bonded": "Si to 1 Si"}}, "at_the_top": {"bonds_to_the_slab_Å": {"Si5–Si(s)": [2.51], "Cl9–Si(s)": [2.48]}, "own_bonds_Å": {"Si1–H2": 1.49, "Si1–H3": 1.49, "Si1–H4": 1.49, "Si1–Si5": 2.37, "Si5–H6": 1.51, "Si5–H7": 1.88, "Si5–H8": 1.5, "H7–Cl9": 1.59}, "bader_charge_e": -0.27, "bader_charges_e": {"Si1": 2.0, "H2": -0.64, "H3": -0.64, "H4": -0.65, "Si5": 1.25, "H6": -0.61, "H7": 0.1, "H8": -0.63, "Cl9": -0.45}, "work_function_eV": {"clean": 4.74, "with_it": 4.62}, "largest_move_of_a_slab_atom_Å": 0.08, "wavenumbers_cm-1": "842i 40 47 65 73 96 112 145 201 225 359 404 454 474 598 638 693 792 828 876 907 913 2050 2118 2140 2153 2171", "structure_Å": "Si1 0.00 0.00 3.87; H2 1.07 -0.72 4.62; H3 -0.96 0.61 4.83; H4 0.62 1.07 3.04; Si5 -1.09 -1.56 2.46; H6 0.00 -2.49 2.00; H7 -2.17 -0.12 1.92; H8 -2.11 -2.38 3.19; Cl9 -2.97 1.19 2.31; Si(s) -1.69 -1.36 0.03; Si(s) -3.57 1.88 0.01"}}, "notes": ["Si2H6* is taken as it lands from the gas, with no full bond from its Si to the slab. A form with one may be much lower, and may be the one in which it lands on another face."], "run_times": ["a search for a fragment's poses with the learned potential PET-MAD (116 atoms): 408 s on 16 vCPUs (AMD EPYC).", "a search for a step's saddles with the learned potential PET-MAD (117 atoms): 6,873 s on 16 vCPUs (AMD EPYC).", "rev-vdW-DF2 search for a saddle and its ends in our DFT code, with the learned potential PET-MAD choosing the steps, 2 runs (117 atoms): 602 to 2,186 s each on 16 vCPUs (AMD EPYC).", "rev-vdW-DF2 relaxation of a slab in our DFT code (108 atoms): 33 s on 16 vCPUs (AMD EPYC).", "rev-vdW-DF2 single point on a slab in our DFT code, with a search for lower electronic states, 3 runs (108 to 117 atoms): 26 to 447 s each on 16 vCPUs (AMD EPYC).", "r²SCAN+rVV10 single point on a slab in our DFT code, with a search for lower electronic states, 2 runs (108 to 117 atoms): 154 to 222 s each on 16 vCPUs (AMD EPYC).", "optB88-vdW single point on a slab in our DFT code, with a search for lower electronic states, 2 runs (108 to 117 atoms): 47 to 88 s each on 16 vCPUs (AMD EPYC).", "RPBE single point on a slab in our DFT code, with a search for lower electronic states, 2 runs (108 to 117 atoms): 34 to 161 s each on 16 vCPUs (AMD EPYC, Intel Xeon).", "searches for saddles and their ends with a learned potential, and not DFT (117 atoms): 8 s on one shared H100.", "rev-vdW-DF2 force constants of an adsorbate by finite differences in our DFT code, 2 runs (117 atoms): 469 to 493 s each on 16 vCPUs (AMD EPYC)."]}